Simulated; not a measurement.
{"material": "Pmmn TaNi₃(100) on Pm-3m SrMg(111)", "family": "joints between two conductors", "design": {"substrate": "SrMg", "film": "TaNi3", "fit": 1}, "method": "One abrupt interface between two stoichiometric slabs in vacuum, at 0 K, with the film strained to the substrate. Indices are on the axes of each space group's standard setting. Each crystal was relaxed beforehand in r²SCAN+rVV10 in VASP. The learned potential PET-MAD ranked its faces and endings, and with D3 chose the arrangement, and but for magnetic metals and some other magnets set the film's thinning and inner displacements and each slab's far face, which DFT holds as they are. r²SCAN+rVV10 in our DFT code (PAW, 480 eV, dipole correction) relaxed up to 6 Å on each side of the interface, and the same atoms of each slab alone, for up to three pairs of endings. The values are those of the pair with the highest work of separation less the cost of its two cuts, which is the potential's less what the bare slabs gain in DFT. That pair's bare substrate is then looked up in a table, made once beforehand, of the slabs that this library's calculations relaxed for the same cut of that face. The lowest in the same cell and on the same k-mesh is taken, unless one on another mesh, or in a smaller cell that tiles this one, is clearly lower. Any with more paired anions is passed over. The table's slab is run as it stands, in this cell and on this k-mesh, and here it's 0.06 J/m² lower than the search's own. So the work of separation, the substrate's bare levels and the contact potential are that slab's. The bare film is the search's own, and may not be its lowest.", "check_against_measurements": {"summary": "The works were compared with published values for 30 pairs. The 6 pairs of solid elements, whose values rest on estimated surface energies, were 0.27 J/m² off (root mean square), but the 24 of a metal on a carbide, nitride or boride, mostly measured as liquid drops and then raised by 28% (the median by which the solid metals' calculated surface energies exceed their liquids' measured surface tensions), were 1.3 J/m² too high on average, and their differences hardly beat predicting none (1.15 against 1.26 J/m²). The work functions of 41 faces, nearly all of elements, were 0.31 eV off, and 0.11 eV too low on average. Works between other compounds, and the distance, are unchecked. About a fifth of the library was added after this comparison: most of its magnets, ordered alloys and semimetals, every crystal of over 24 atoms, and those with Pr, Nd or a noble gas.", "properties": {"work of separation": {"bar": "missed, with an error in a change of 1.18 J/m², against a bar of 0.45 and 1.44 for predicting no change", "least_change_taken_as_resolved": "1.45 J/m²"}, "contact potential": {"bar": "missed, with an error in a change of 0.41 eV, against a bar of 0.30 and 0.82 for predicting no change", "least_change_taken_as_resolved": "0.45 eV"}}}, "warnings": ["Nothing tests how far the two crystals would react in time, or whether this interface could be grown. Other faces, endings or oxygen contents can give very different values."], "caution": "Some of these results are doubtful; see the notes after them.", "substrate": {"formula": "SrMg", "space_group": "Pm-3m", "lattice_lengths_A": [4.179, 4.179, 4.179], "face": "(111)", "cells_in_the_ending": 1, "outer_planes_before_relaxing": "Mg, Sr at 1.2 Å, Mg at 2.4 Å", "on_the_relaxed_bare_face": "each element's outermost atom lies at a depth of 0.0 Å for Mg and 1.4 Å for Sr", "bare_work_function_eV": 3.22}, "film": {"formula": "TaNi3", "space_group": "Pmmn", "lattice_lengths_A": [4.198, 5.043, 4.493], "face": "(100)", "cells_in_the_ending": 1, "outer_planes_before_relaxing": "TaNi₃, TaNi₃ at 2.1 Å", "on_the_relaxed_bare_face": "each element's outermost atom lies at a depth of 0.0 Å for Ni and 0.1 Å for Ta", "note": "The lattice lengths are the unstrained crystal's, and the bare levels the strained film's.", "bare_work_function_eV": 4.98}, "fit": "4 cells of TaNi₃(100) on 3 of SrMg(111), with [01-2] along [1-21], in 90.7 Å² and 126 atoms; the film is strained by +1.5% and −1.3% in the plane and +0.1% along its normal", "values": {"work_of_separation_J_per_m2": 2.4, "shortest_distance_across_A": 2.39, "contact_potential_eV": 1.76}, "standard_errors": {}, "definitions": {"work_of_separation_J_per_m2": "The energy to part the interface into two relaxed slabs, with the film still strained.", "shortest_distance_across_A": "The shortest distance between an atom of the substrate and one of the film.", "contact_potential_eV": "The film's work function less the substrate's, on the bare faces that join."}, "search": ["the learned potential PET-MAD, with D3's dispersion, relaxed 32 placings of 2 pairs of endings, and has a work of separation of 2.57 J/m² for this one, against its own bare slabs", "SrMg ends, before relaxing and in one cell of its face, in Mg, Sr at 1.2 Å, Mg at 2.4 Å", "TaNi₃ ends, before relaxing and in one cell of its face, in TaNi₃, TaNi₃ at 2.1 Å"], "other_endings": ["with SrMg ending in Sr, Mg at 1.2 Å, Sr at 2.4 Å, the search's own cells rank 0.43 J/m² behind in the same DFT, and that pair was taken no further"], "bonding": "shortest distance across 2.39 Å (Ni–Mg, the film's atom first); contacts within 1.17 times their covalent radii and 0.7 Å of both atoms' shortest: Ni–Mg 13.2 per nm² at 2.39–2.92 Å, Ni–Sr 3.3 per nm² at 2.87–2.94 Å, Ta–Mg 3.3 per nm² at 3.00–3.13 Å, Ta–Sr 2.2 per nm² at 3.54–3.56 Å", "structure": {"cell_A": [[0.0, 10.237, 0.0], [-8.865, -5.118, 0.0], [0.0, 0.0, 38.4]], "symbols": "Sr Mg Sr Mg Sr Mg Sr Mg Sr Mg Sr Mg Sr Mg Sr Mg Sr Mg Sr Mg Sr Mg Sr Mg Sr Mg Sr Mg Sr Mg Ta Ni Ni Ni Ta Ni Ni Ni Ta Ni Ni Ni Ta Ni Ni Ni Ta Ni Ni Ni Ta Ni Ni Ni Ta Ni Ni Ni Ta Ni Ni Ni Ta Ni Ni Ni Ta Ni Ni Ni Ta Ni Ni Ni Ta Ni Ni Ni Ta Ni Ni Ni Ta Ni Ni Ni Ta Ni Ni Ni Ta Ni Ni Ni Ta Ni Ni Ni Ta Ni Ni Ni Ta Ni Ni Ni Ta Ni Ni Ni Ta Ni Ni Ni Ta Ni Ni Ni Ta Ni Ni Ni Ta Ni Ni Ni", "substrate_atoms": 30, "positions_from_the_learned_potential_A": [[-2.95, 1.7, 7.69], [-5.9, -0.0, 9.06], [-5.91, 3.41, 10.09], [-2.95, 1.7, 11.24], [-5.91, -0.0, 12.54], [-6.03, 3.48, 13.68], [-3.14, 1.82, 14.88], [-5.55, 0.18, 17.84], [-6.23, 3.58, 17.52], [-2.56, 1.55, 18.14], [-5.91, 6.82, 7.69], [-8.86, 5.12, 9.06], [-8.86, -1.71, 10.09], [-5.9, 6.82, 11.24], [-8.86, 5.12, 12.54], [-0.02, 3.25, 13.72], [-5.77, 6.88, 14.83], [-0.14, 0.08, 15.99], [-8.57, -2.0, 17.54], [-5.43, 6.76, 18.23], [-8.86, 1.7, 7.69], [-2.95, 5.12, 9.06], [-2.95, 8.53, 10.09], [-8.86, 1.7, 11.24], [-2.95, 5.12, 12.54], [-2.82, -1.6, 13.73], [-8.86, 1.55, 14.85], [-2.91, 4.73, 17.84], [-2.6, 8.44, 17.59], [-8.59, 1.25, 18.27], [-3.65, -1.4, 30.64], [-1.4, 7.62, 30.71], [-8.1, 3.77, 30.71], [-1.38, -0.11, 30.71], [-8.77, 5.09, 28.65], [-2.17, 1.16, 28.65], [-8.78, 2.5, 28.63], [-2.14, 8.9, 28.63], [-3.66, -1.41, 26.54], [-1.38, 7.66, 26.55], [-8.07, 3.73, 26.55], [-1.43, -0.1, 26.55], [-8.77, 5.08, 24.47], [-2.19, 1.14, 24.46], [-8.79, 2.49, 24.45], [-2.13, 8.89, 24.46], [-3.67, -1.4, 22.36], [-1.4, 7.62, 22.38], [-8.09, 3.74, 22.36], [-1.41, -0.13, 22.4], [-8.81, 5.06, 20.25], [-2.15, 1.1, 20.44], [-8.83, 2.53, 20.31], [-2.16, 8.87, 20.35], [-5.87, 5.0, 30.64], [-3.62, 3.78, 30.71], [-1.45, 5.05, 30.71], [-3.6, 6.29, 30.71], [-2.12, 6.37, 28.65], [-4.39, 7.56, 28.65], [-2.13, 3.77, 28.63], [-4.36, 5.06, 28.63], [-5.87, 4.99, 26.54], [-3.6, 3.82, 26.55], [-1.42, 5.01, 26.55], [-3.64, 6.3, 26.55], [-2.13, 6.36, 24.46], [-4.4, 7.54, 24.45], [-2.15, 3.79, 24.45], [-4.35, 5.06, 24.44], [-5.86, 4.98, 22.33], [-3.61, 3.79, 22.3], [-1.44, 4.99, 22.35], [-3.65, 6.28, 22.34], [-2.13, 6.29, 20.32], [-4.35, 7.57, 20.32], [-2.13, 3.68, 20.14], [-4.41, 5.04, 20.12], [-1.44, 2.44, 30.64], [-8.05, -3.9, 30.71], [-5.89, -2.63, 30.71], [-8.03, -1.39, 30.71], [-6.56, -1.31, 28.65], [-8.82, -0.12, 28.65], [-6.57, 6.33, 28.63], [-8.79, -2.62, 28.63], [-1.44, 2.43, 26.54], [-8.03, -3.86, 26.55], [-5.86, -2.66, 26.55], [-8.08, -1.38, 26.55], [-6.55, -1.31, 24.46], [-8.83, -0.14, 24.44], [-6.57, 6.34, 24.44], [-8.77, -2.62, 24.45], [-1.45, 2.44, 22.38], [-8.05, -3.91, 22.36], [-5.86, -2.67, 22.35], [-8.07, -1.4, 22.37], [-6.55, -1.35, 20.31], [-8.84, -0.2, 20.3], [-6.63, 6.3, 20.29], [-8.83, -2.66, 20.32], [-8.09, 1.16, 30.64], [-5.84, -0.06, 30.71], [-3.67, 1.21, 30.71], [-5.82, 2.45, 30.71], [-4.34, 2.53, 28.65], [-6.61, 3.72, 28.65], [-4.35, -0.06, 28.63], [-6.58, 1.22, 28.63], [-8.09, 1.15, 26.54], [-5.81, -0.02, 26.55], [-3.64, 1.17, 26.55], [-5.86, 2.46, 26.55], [-4.34, 2.53, 24.45], [-6.62, 3.7, 24.44], [-4.36, -0.05, 24.45], [-6.57, 1.22, 24.44], [-8.09, 1.14, 22.32], [-5.82, -0.04, 22.31], [-3.67, 1.17, 22.36], [-5.87, 2.43, 22.34], [-4.38, 2.48, 20.3], [-6.64, 3.71, 20.34], [-4.31, -0.09, 20.14], [-6.61, 1.21, 20.12]], "relaxed_positions_A": [[-2.95, 1.7, 7.69], [-5.9, -0.0, 9.06], [-5.91, 3.41, 10.09], [-2.95, 1.7, 11.24], [-5.91, -0.0, 12.54], [-6.06, 3.5, 13.67], [-3.18, 1.83, 14.88], [-5.52, 0.22, 17.84], [-6.33, 3.69, 17.53], [-2.5, 1.59, 18.15], [-5.91, 6.82, 7.69], [-8.86, 5.12, 9.06], [-8.86, -1.71, 10.09], [-5.9, 6.82, 11.24], [-8.86, 5.12, 12.54], [-0.06, 3.23, 13.69], [-5.75, 6.9, 14.82], [-0.23, 0.15, 15.88], [-8.51, -2.0, 17.49], [-5.33, 6.82, 18.24], [-8.86, 1.7, 7.69], [-2.95, 5.12, 9.06], [-2.95, 8.53, 10.09], [-8.86, 1.7, 11.24], [-2.95, 5.12, 12.54], [-2.82, -1.56, 13.71], [-8.85, 1.55, 14.85], [-2.91, 4.74, 17.8], [-2.53, 8.46, 17.53], [-8.58, 1.22, 18.3], [-3.65, -1.43, 30.68], [-1.4, 7.59, 30.75], [-8.11, 3.74, 30.75], [-1.39, -0.13, 30.75], [-8.77, 5.07, 28.69], [-2.17, 1.14, 28.68], [-8.78, 2.47, 28.67], [-2.15, 8.88, 28.67], [-3.66, -1.43, 26.57], [-1.38, 7.63, 26.58], [-8.07, 3.71, 26.59], [-1.43, -0.13, 26.59], [-8.76, 5.07, 24.49], [-2.18, 1.12, 24.49], [-8.78, 2.48, 24.47], [-2.13, 8.88, 24.49], [-3.65, -1.41, 22.39], [-1.39, 7.61, 22.41], [-8.08, 3.72, 22.4], [-1.4, -0.13, 22.43], [-8.78, 5.07, 20.3], [-2.16, 1.08, 20.46], [-8.81, 2.53, 20.34], [-2.16, 8.86, 20.37], [-5.87, 4.97, 30.68], [-3.62, 3.75, 30.75], [-1.46, 5.02, 30.75], [-3.6, 6.26, 30.75], [-2.12, 6.34, 28.69], [-4.39, 7.54, 28.68], [-2.13, 3.75, 28.67], [-4.36, 5.04, 28.67], [-5.87, 4.97, 26.57], [-3.6, 3.79, 26.58], [-1.42, 4.99, 26.59], [-3.64, 6.27, 26.59], [-2.12, 6.34, 24.49], [-4.4, 7.52, 24.48], [-2.14, 3.77, 24.48], [-4.35, 5.04, 24.47], [-5.86, 4.97, 22.36], [-3.6, 3.78, 22.33], [-1.44, 4.98, 22.37], [-3.64, 6.27, 22.37], [-2.12, 6.31, 20.34], [-4.34, 7.56, 20.38], [-2.13, 3.67, 20.16], [-4.4, 5.03, 20.16], [-1.44, 2.41, 30.68], [-8.05, -3.93, 30.75], [-5.89, -2.65, 30.75], [-8.04, -1.41, 30.75], [-6.56, -1.33, 28.69], [-8.82, -0.14, 28.68], [-6.57, 6.31, 28.67], [-8.8, -2.64, 28.67], [-1.44, 2.41, 26.57], [-8.03, -3.89, 26.58], [-5.86, -2.69, 26.59], [-8.08, -1.41, 26.59], [-6.55, -1.32, 24.48], [-8.83, -0.16, 24.47], [-6.57, 6.33, 24.47], [-8.77, -2.64, 24.48], [-1.44, 2.42, 22.4], [-8.04, -3.91, 22.39], [-5.85, -2.68, 22.38], [-8.06, -1.41, 22.4], [-6.55, -1.34, 20.35], [-8.84, -0.22, 20.35], [-6.61, 6.29, 20.29], [-8.83, -2.66, 20.33], [-8.09, 1.13, 30.68], [-5.84, -0.09, 30.75], [-3.67, 1.18, 30.75], [-5.82, 2.43, 30.75], [-4.34, 2.51, 28.69], [-6.61, 3.7, 28.68], [-4.35, -0.09, 28.67], [-6.58, 1.2, 28.67], [-8.09, 1.13, 26.57], [-5.81, -0.05, 26.58], [-3.64, 1.15, 26.59], [-5.86, 2.43, 26.59], [-4.34, 2.52, 24.48], [-6.61, 3.68, 24.47], [-4.36, -0.07, 24.48], [-6.57, 1.2, 24.47], [-8.08, 1.13, 22.35], [-5.82, -0.05, 22.35], [-3.66, 1.16, 22.39], [-5.86, 2.42, 22.37], [-4.36, 2.49, 20.33], [-6.63, 3.7, 20.38], [-4.31, -0.1, 20.19], [-6.6, 1.2, 20.17]], "largest_force_eV_per_A": 0.018}, "notes_on_the_results": {"warnings": ["The joined cell has rearranged, moving an atom of Mg in SrMg by 1.8 Å, and another search could end elsewhere.", "Alone, the slab of SrMg has rearranged, moving an atom of Mg by 3.9 Å. Its bare levels are that slab's, and the work is measured against it.", "The method joins the film to the table's slab again only where under 0.5 J/m² of work is left, so this joined cell is the search's own, and may not be the lowest. A lower one would have a higher work, and could have another line-up and dipole.", "The comparison with measurements had each search's own bare slabs and joined cell, so it doesn't test a work that is found this way."]}, "run_times": ["structure search with the learned potential PET-MAD and D3 (126 atoms): 238 s on 16 vCPUs (AMD EPYC).", "r²SCAN+rVV10 relaxation of a slab in our DFT code, 5 runs (30 to 126 atoms): 32 to 425 s each on 16 vCPUs (AMD EPYC, Intel Xeon).", "r²SCAN+rVV10 single point of a slab in our DFT code, 5 runs (30 to 126 atoms): 25 to 437 s each on 16 vCPUs (AMD EPYC, Intel Xeon).", "r²SCAN+rVV10 single point of the table's slab in our DFT code (30 atoms): 60 s on 16 vCPUs (Intel Xeon)."]}